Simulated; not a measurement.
{"formula": "Cu2CdSiTeS3", "space_group": "Cm", "property": "effective masses", "method": {"name": "r²SCAN without spin–orbit coupling or phonons, as the bare bands' conductivity masses, averaged over each edge's carriers at 300 K", "program": "The DFT code and BoltzTraP2 26.3.1", "known_error": "In our tests against HSE06 with spin–orbit coupling, r²SCAN's mean masses were 8% off for the electrons of 12 semiconductors and 13% off for the holes of nine, which were mostly too light."}, "notes": ["A carrier's mass is the harmonic mean over directions.", "The distance to the next band is the least at one k-point, among the states within 0.1 eV of the edge.", "Coordinates of k are in the reciprocal axes of the conventional cell.", "The remaining notes are on the crystal's structure and ground state.", "r²SCAN puts Cu's and Ag's filled d levels too high, so such a compound's gap is typically 0.6 to 1.1 eV too narrow, and can close."], "values": {"electron_mass_mₑ": 0.22, "electron_masses_by_direction_mₑ": {"along b": 0.2, "at 9° from the normal to the ab plane": 0.22, "at 9° from a": 0.24}, "electron_density_of_states_mass_mₑ": 0.21, "effective_density_of_conduction_states_at_300_K_per_cm3": 2.4e+18, "conduction_bottom_at": "Γ", "distance_to_the_next_conduction_band_eV": 0.94, "hole_mass_mₑ": 0.92, "hole_masses_by_direction_mₑ": {"along b": 0.44, "at 18° from the normal to the bc plane": 1.3, "at 18° from c": 4.2}, "hole_density_of_states_mass_mₑ": 2.3, "effective_density_of_valence_states_at_300_K_per_cm3": 8.7e+19, "valence_top_at": "near k = (0.69, 0, −0.14)", "distance_to_the_next_valence_band_eV": 0.01}, "structure": {"cell": {"a": 7.997, "b": 7.938, "c": 6.551, "beta": 125.76}, "sites": [["Cu", "4b", 0, 0.2243, 0], ["Cd", "2a", 0.4897, 0, 0.4568], ["Si", "2a", 0.9613, 0, 0.4619], ["Te", "2a", 0.3454, 0, 0.7517], ["S", "2a", 0.8821, 0, 0.7249], ["S", "4b", 0.3495, 0.2834, 0.2149]], "relaxed_in": "r²SCAN", "starting_structure": "a calculated one from the Open Quantum Materials Database"}, "ground_state": {"method": "r²SCAN", "program": "dft", "energy_above_hull_meV_per_atom": 58, "magnetic_order": "none"}, "run_times": {"this_property": ["r²SCAN single point with band energies, 2 runs (8 atoms, 60 k-points): 6 s (bands at 1 k-point) and 13 s (bands at 95 k-points) on 4 vCPUs (AMD EPYC).", "r²SCAN single point with band energies, 4 runs (8 atoms, 60 k-points): from 10 s (bands at 246 k-points) to 14 s (bands at 320 k-points) on 16 vCPUs (AMD EPYC), summing to 50 s.", "BoltzTraP2, band interpolation and Boltzmann transport (8 atoms, 4 bands, 583 irreducible k-points): 8 s on 4 vCPUs (AMD EPYC).", "Together these used 15 vCPU-minutes."]}}